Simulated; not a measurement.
{"formula": "CsRbAg2HfSe4", "space_group": "P2", "property": "band gap", "method": {"name": "HSE06, without phonons or spin–orbit coupling, but for the values that name the coupling", "program": "dft", "known_error": "In our tests on nine compounds of Cu with an early transition metal, HSE06 was usually too wide, by 0.3 eV on average, and in two such oxides of Ag it was within 0.25."}, "notes": ["The change that spin–orbit coupling makes to the gap is from HSE06 made self-consistent with it.", "Coordinates of k are in the reciprocal axes of the conventional cell."], "structure": {"cell": {"a": 6.241, "b": 6.219, "c": 7.614, "beta": 112.81}, "sites": [["Cs", "1a", 0, 0, 0], ["Rb", "1c", 0.5, 0.4647, 0], ["Ag", "1b", 0, 0.7299, 0.5], ["Ag", "1d", 0.5, 0.2285, 0.5], ["Hf", "1d", 0.5, 0.7276, 0.5], ["Se", "2e", 0.1671, 0.4979, 0.286], ["Se", "2e", 0.3717, 0.9576, 0.715]], "relaxed_in": "r²SCAN+rVV10", "starting_structure": "a calculated one from the Open Quantum Materials Database"}, "values": {"band_gap_eV": 2.68, "gap_type": "indirect", "valence_top_at": "zone-boundary point k = (0.5, 0.5, −0.5)", "conduction_bottom_at": "Γ", "least_direct_gap_eV": 3.13, "least_direct_gap_at": "Γ", "band_gap_with_spin_orbit_eV": 2.66, "least_direct_gap_with_spin_orbit_eV": 3.11}, "ground_state": {"method": "r²SCAN+rVV10", "program": "dft", "energy_above_hull_meV_per_atom": 2, "band_gap_eV": 2.19, "band_gap_with_spin_orbit_eV": 2.18, "magnetic_order": "none"}, "run_times": {"this_property": ["HSE06 single point with band energies, 2 runs (9 atoms): 9 s (20 k-points, bands at 2 k-points) and 2.1 min (36 k-points, bands at 7 k-points) on 16 vCPUs.", "HSE06+SOC single point with band energies (9 atoms, 20 k-points, bands at 2 k-points): 2.6 min on 16 vCPUs (Intel Xeon).", "Together these used 77 vCPU-minutes."]}}